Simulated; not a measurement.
{"formula": "Ga6(BO3)5F3", "space_group": "P6_3/m", "property": "refractive index and optical absorption", "method": {"name": "r²SCAN by independent particles, moved to HSE06's gap, without excitons, local fields, phonons or spin–orbit coupling", "program": "dft", "known_error": "In our tests on 54 crystals with direct gaps over 1.2 eV, it missed the refractive index measured below the gap by 3% on average, while Abbe numbers were about a quarter too high, and absorption near the edge was often only half the measured."}, "notes": ["The onsets share the error of HSE06's gap. In our tests on 19 crystals other than halides to which it gave over 6 eV, HSE06 missed the measured gap, mostly an edge of absorption, by 0.65 eV on average, and was usually too narrow.", "The remaining notes are on the crystal's structure and ground state.", "The gap in r²SCAN is typically 20 to 30% too narrow, by our tests."], "values": {"refractive_index_at_long_wavelengths": 1.69, "electronic_permittivity": 2.85, "refractive_index_at_589_nm": 1.7, "birefringence_at_long_wavelengths": 0.003, "birefringence_at_589_nm": 0.003, "abbe_number": 75, "onset_of_direct_absorption_at_1_per_μm_eV": 7.27, "onset_above_band_gap_eV": 0.65, "onset_of_direct_absorption_at_10_per_μm_eV": 8.07, "direct_absorption_at_589_nm_per_μm": 0, "efficiency_of_an_ideal_solar_cell_0.5_μm_thick_by_direct_absorption_percent": 0.0}, "structure": {"cell": {"a": 8.759, "c": 8.458}, "sites": [["Ga", "12i", 0.0133, 0.3493, 0.074], ["B", "4f", "1/3", "2/3", 0.5513], ["B", "6h", 0.2333, 0.2295, 0.25], ["O", "6h", 0.3049, 0.1214, 0.25], ["O", "12i", 0.085, 0.8054, 0.1067], ["O", "12i", 0.1538, 0.5635, 0.5529], ["F", "6h", 0.1133, 0.5052, 0.25]], "relaxed_in": "r²SCAN", "starting_structure": "a guess, made by putting other elements into another crystal's structure, and relaxing or resizing it with learned potentials"}, "ground_state": {"method": "r²SCAN", "program": "dft", "energy_above_hull_meV_per_atom": 0, "magnetic_order": "none"}, "notes_on_the_results": {"notes": ["Every transition is moved up by 1.24 eV, which makes the least direct gap 6.68 eV, as in HSE06. The band gap in HSE06 is 6.62 eV, and without phonons nothing is absorbed between the two.", "The transition across r²SCAN's least direct gap, at Γ, is forbidden or nearly so: its Kane energy 2|p|²/m is under 0.01 eV. The first transition at that point whose mean Kane energy is 1 eV or more lies 0.65 eV higher.", "Direct absorption that is under 1 per μm, but can still matter in a thick piece, begins at the least direct gap of 6.68 eV.", "Some polarisation reaches 1 per μm at 7.21 eV, and at 7.30 eV all of them do, a spread of 0.09 eV. By axis, it is first reached at 7.21 eV across c and 7.30 eV along c.", "Up to 14 eV, the mean ε₂, smoothed by 0.1 eV, has peaks of 3.3 at 11.0 eV and 3.0 at 12.7 eV."]}, "run_times": {"this_property": ["HSE06 single point with band energies (58 atoms, 3×3×3 k-mesh, bands at 5 k-points): 51 s on 32 vCPUs (AMD EPYC).", "r²SCAN single point with independent-particle optics (58 atoms, 4×4×4 k-mesh, 342 bands, k·p interpolation between the k-points): 60 s on 16 vCPUs (AMD EPYC).", "r²SCAN single point with independent-particle optics (58 atoms, 4×4×4 k-mesh, 1 k-point for the optics, 94 empty bands): 26 s on 16 vCPUs (AMD EPYC).", "Together these used 50 vCPU-minutes."]}}